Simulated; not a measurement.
{"formula": "Sb3Te", "space_group": "R-3m", "property": "orbital make-up of the electronic states", "method": {"name": "r²SCAN+rVV10, with Löwdin's projections of the states", "program": "our DFT code", "known_error": "In our tests on 61 crystals, our DFT code and VASP agreed within 0.05 eV on a centre and 1 point on a share nine times in ten, but another choice of orbitals often changes a share by 10 to 60% of itself, and typically moves a centre by 0.1 eV, or by 0.3 for an early metal's d and 0.7 for a metal's p."}, "notes": ["Our DFT code projects the states on free atoms' orbitals, made orthogonal by Löwdin's method, and our own script averages over energy, so counts and shares are approximate.", "A shell's centre is the mean energy of the middle 80% of its filled states, over all its element's atoms, and its marks are the means around their 10% and 90% points. Its count includes its share of the bonds, so a formally empty shell has one too.", "Energies are from the Fermi level, and states are counted down to −17 eV. A shell may have gaps between its marks, so its centre is a mean and needn't be a level. Weight in a distant band can pull a mark far out, and the centre too.", "Densities of states are of both spins, and are converged to about 5%, except beside narrow peaks and in dips. Those at the Fermi level are averaged over about 0.1 eV, so beside a steep edge they take in its tail.", "The rest of the states lies in shells that aren't named, such as most elements' outer s, or in no orbital, as between the atoms.", "These states are calculated without spin–orbit coupling, which would split Sb 5p and Te 5p."], "values": {"filled_shells": {"Sb 5s": {"electrons_per_atom": 1.8, "centre_eV": -9.3, "lower_mark_eV": -12.0, "upper_mark_eV": -3.8}, "Sb 5p": {"electrons_per_atom": 3.1, "centre_eV": -3.4, "lower_mark_eV": -8.4, "upper_mark_eV": -0.8}, "Te 5s": {"electrons_per_atom": 1.9, "centre_eV": -11.76, "lower_mark_eV": -13.1, "upper_mark_eV": -6.5}, "Te 5p": {"electrons_per_atom": 4.1, "centre_eV": -3.47, "lower_mark_eV": -7.1, "upper_mark_eV": -1.2}}, "states_at_the_fermi_level_per_eV_per_atom": 0.58, "mean_states_per_eV_per_atom_in_ranges_from_the_fermi_level": {"−1.5 to 0 eV": 0.46, "−0.3 to 0 eV": 0.59, "0 to 0.3 eV": 0.56, "0 to 1.5 eV": 0.51}, "shares_at_the_fermi_level_percent": {"Sb 5p": 75, "Te 5p": 13, "Sb 5s": 7, "Te 5s": 3, "the rest": 3}, "states_at_the_fermi_level_per_eV_per_atom_of_its_element": {"Sb 5s": 0.051, "Sb 5p": 0.58, "Te 5s": 0.07, "Te 5p": 0.29}}, "structure": {"cell": {"a": 4.377, "c": 21.591}, "sites": [["Sb", "3a", 0, 0, 0], ["Sb", "6c", 0, 0, 0.2534], ["Te", "3b", 0, 0, 0.5]], "relaxed_in": "r²SCAN+rVV10", "starting_structure": "a calculated one from the Alexandria database"}, "ground_state": {"method": "r²SCAN+rVV10", "program": "our DFT code", "energy_above_hull_meV_per_atom": 83, "magnetic_order": "none"}, "notes_on_the_results": {"notes": ["Within 1.5 eV of the Fermi level the density of states, per eV and atom and averaged over about 0.1 eV, is highest (0.65) at −1.10 eV. Within 1.5 eV of the Fermi level it is lowest (0.16) at −0.55 eV."]}, "run_times": {"this_property": ["Our DFT code, r²SCAN+rVV10 single point with density of states (4 atoms, 10×10×10 k-mesh, 18×18×18 k-mesh for the density of states): 16 s on 16 vCPUs (AMD EPYC)."]}}